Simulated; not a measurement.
{"material": "amorphous Si₆₉N₂₂B₉ at 2.233 g/cm³", "family": "covalent amorphous films", "design": {"base": "Si", "second": "N", "second_percent": 22, "third": "B", "third_percent": 9, "fourth": null, "fourth_percent": 0, "packing": 88}, "nominal_atomic_percent": {"B": 9.0, "N": 22.0, "Si": 69.0}, "method": "One cell of this glass, which learned potentials quenched from the melt and DFT then relaxed. One cell's values scatter about the glass's. Springs hindered gas molecules from forming while it was hot, and where there is Si they also hinder any O from bonding to C or H. The density is an input. So fast a quench leaves far more dangling bonds than a real film has, and the composition may really crystallise or unmix. VASP then calculated the cells in r²SCAN+rVV10 at one k-point, without spin. A cell counts as relaxed if no force is over 0.15 eV/Å. A learned potential proposes how the ions follow a strain or a field, and directions in which it slides are pinned. That can leave one cell's modulus a fifth too high. The moduli are Voigt's averages, an upper bound. Neighbours are counted within 0.4 Å of the sum of their covalent radii but not across four-membered rings, and their means are over the atoms other than hydrogen. The mean bond length averages each kind of bond's median, and leaves out bonds to hydrogen. The formation energy is from the elements' crystals and molecules, whose runs had their own cutoff and k-meshes, with no correction. The electrons' responses are plain r²SCAN's. The spectrum is of independent electrons on a finer mesh, with the empty bands raised by HSE06's shift. The index is at 633 nm, from ε∞ in a finite field, with that spectrum's dispersion. A defect's absorption can pull a cell's index below √ε∞.", "check_against_measurements": {"summary": "Against measurements on deposited films, at their measured densities, this method's mean error, and its root-mean-square error in a change, were: Young's modulus 15% high and 31% (9 cases, and 4 with no value); index 31% high and 76% (10 cases, and 7 with no value); dielectric constant κ 4% low and 23% (13 cases, and 1 with no value). Over amorphous materials of all sorts, they were 1% high and 2% for 50 bond lengths, and 1% high and 13% for 53 coordination numbers. The index did no better than predicting no change. No formation energy or thermal conductivity was compared.", "properties": {"Young's modulus": {"bar": "missed, with an error in a change of 31%, against a bar of 22% and 143% for predicting no change", "least_change_taken_as_resolved": "37%"}, "dielectric constant κ": {"bar": "missed, with an error in a change of 23%, against a bar of 15% and 40% for predicting no change", "least_change_taken_as_resolved": "27%"}, "mean bond length": {"bar": "missed, with an error in a change of 2.7% among films, against a bar of 2% and 22% for predicting no change", "least_change_taken_as_resolved": "4%"}, "mean coordination number": {"bar": "missed, with an error in a change of 13% (15% among films), against a bar of 10% and 69% for predicting no change", "least_change_taken_as_resolved": "17%"}}, "failed": {"refractive index": "an error in a change of 76%, against a bar of 3.5% and 18% for predicting no change"}}, "atoms_in_the_cell": {"B": 9, "N": 21, "Si": 67}, "density_g_per_cm3": 2.233, "youngs_modulus_gpa": 124.593, "mean_coordination": 3.608, "mean_bond_length_angstrom": 2.112, "formation_energy_ev_per_atom": -0.134, "pressure_gpa": -4.123, "bulk_modulus_gpa": 72.796, "shear_modulus_gpa": 51.283, "failures": [], "structure_from_the_learned_potential": {"cubic_cell_side_angstrom": 11.912, "positions_angstrom": {"B": [[0.214, 11.47, 2.583], [0.521, 7.212, 8.82], [4.798, 5.389, 2.696], [6.392, 11.218, 2.736], [1.528, 1.602, 4.135], [11.805, 2.795, 8.095], [0.153, 5.345, 7.393], [0.608, 0.197, 4.094], [3.234, 5.693, 4.79]], "N": [[5.596, 6.103, 1.707], [4.146, 6.097, 3.74], [3.062, 6.92, 5.592], [0.748, 10.449, 8.745], [0.508, 6.208, 6.189], [2.716, 4.354, 4.907], [11.79, 4.148, 4.631], [1.902, 7.148, 8.304], [7.809, 5.928, 11.764], [0.437, 3.916, 7.285], [1.39, 9.105, 6.466], [2.302, 2.162, 3.078], [0.742, 0.331, 1.359], [11.579, 6.086, 8.576], [3.529, 9.351, 8.375], [4.624, 3.927, 2.667], [4.596, 6.832, 9.312], [2.597, 11.758, 7.188], [0.378, 1.404, 8.013], [0.484, 11.604, 5.445], [1.61, 2.067, 5.541]], "Si": [[9.602, 5.956, 11.707], [4.852, 1.463, 5.163], [7.936, 2.913, 8.19], [9.413, 0.243, 11.521], [9.428, 9.137, 9.003], [2.431, 8.531, 11.478], [5.771, 7.823, 1.315], [1.234, 0.779, 6.602], [3.356, 9.596, 3.317], [7.176, 11.223, 11.353], [7.919, 0.579, 8.117], [0.525, 7.183, 2.621], [0.011, 0.08, 9.211], [2.124, 10.158, 7.71], [8.442, 8.381, 4.13], [11.827, 11.696, 11.803], [0.196, 9.316, 11.687], [6.436, 7.891, 5.314], [5.402, 11.368, 0.97], [4.57, 1.613, 9.723], [4.13, 1.414, 0.289], [5.465, 3.185, 1.259], [1.013, 3.445, 0.128], [5.941, 3.453, 9.436], [9.321, 6.206, 4.147], [8.309, 3.53, 5.944], [7.97, 11.508, 6.02], [9.737, 10.146, 5.01], [9.289, 9.521, 1.46], [10.046, 11.28, 2.883], [6.068, 10.092, 6.103], [10.002, 5.727, 9.332], [9.993, 3.353, 9.251], [2.819, 4.803, 11.7], [1.757, 7.386, 6.573], [6.064, 11.749, 9.326], [7.248, 1.622, 4.922], [1.22, 3.73, 5.656], [1.902, 6.62, 0.752], [8.292, 7.03, 8.144], [9.373, 2.595, 11.532], [0.978, 9.523, 3.128], [10.717, 4.101, 0.812], [3.571, 3.154, 3.844], [10.755, 7.748, 1.024], [7.929, 0.692, 2.835], [6.156, 7.697, 9.193], [8.501, 9.304, 11.157], [7.163, 9.361, 2.443], [9.304, 4.166, 2.754], [11.725, 9.028, 9.426], [0.276, 9.873, 5.337], [4.218, 7.681, 4.458], [4.737, 5.353, 10.29], [3.178, 7.859, 9.241], [10.33, 3.098, 4.567], [9.639, 11.502, 9.259], [1.904, 1.657, 1.394], [7.811, 2.69, 1.516], [6.204, 5.238, 0.279], [4.095, 0.737, 7.445], [4.982, 11.154, 4.221], [7.102, 7.518, 11.345], [11.633, 5.886, 4.61], [4.051, 9.387, 1.043], [5.247, 9.787, 8.293], [7.836, 6.004, 5.988]]}}, "structure_relaxed_by_dft": {"cubic_cell_side_angstrom": 11.912, "positions_angstrom": {"B": [[0.21, 11.486, 2.586], [0.5, 7.22, 8.821], [4.731, 5.403, 2.649], [6.395, 11.168, 2.815], [1.544, 1.588, 4.161], [11.792, 2.791, 8.081], [0.141, 5.349, 7.373], [0.6, 0.219, 4.097], [3.222, 5.705, 4.771]], "N": [[5.49, 6.102, 1.626], [4.058, 6.141, 3.663], [3.07, 6.942, 5.579], [0.756, 10.439, 8.757], [0.514, 6.198, 6.169], [2.746, 4.355, 4.919], [11.834, 4.104, 4.626], [1.882, 7.153, 8.305], [7.75, 5.916, 11.748], [0.443, 3.918, 7.289], [1.381, 9.106, 6.458], [2.351, 2.145, 3.118], [0.79, 0.349, 1.363], [11.537, 6.115, 8.531], [3.533, 9.352, 8.367], [4.626, 3.939, 2.667], [4.585, 6.819, 9.263], [2.593, 11.741, 7.169], [0.397, 1.405, 8.027], [0.483, 11.607, 5.452], [1.652, 2.059, 5.564]], "Si": [[9.555, 5.967, 11.671], [4.885, 1.521, 5.165], [7.89, 2.923, 8.128], [9.496, 0.279, 11.507], [9.447, 9.18, 9.182], [2.497, 8.546, 11.493], [5.709, 7.812, 1.28], [1.243, 0.773, 6.602], [3.299, 9.667, 3.327], [7.291, 11.224, 11.462], [7.902, 0.576, 8.111], [0.557, 7.171, 2.641], [0.022, 0.078, 9.22], [2.116, 10.152, 7.705], [8.76, 8.348, 4.019], [11.858, 11.689, 11.836], [0.226, 9.289, 11.736], [6.445, 8.057, 5.017], [5.469, 11.366, 1.022], [4.721, 1.446, 9.796], [4.208, 1.407, 0.33], [5.514, 3.175, 1.298], [1.116, 3.665, 0.538], [5.807, 3.404, 9.293], [9.381, 6.119, 4.129], [8.352, 3.555, 5.903], [7.931, 11.526, 6.014], [9.738, 10.209, 5.066], [9.264, 9.375, 1.713], [10.049, 11.268, 2.882], [6.039, 10.133, 6.056], [9.958, 5.759, 9.299], [9.941, 3.382, 9.223], [2.293, 5.004, 11.06], [1.752, 7.388, 6.566], [6.21, 11.62, 9.46], [7.284, 1.643, 4.896], [1.265, 3.715, 5.672], [1.846, 6.62, 0.717], [8.289, 7.111, 8.137], [9.418, 2.61, 11.481], [0.926, 9.552, 3.124], [10.687, 4.133, 0.835], [3.619, 3.144, 3.876], [10.762, 7.687, 1.05], [7.95, 0.622, 2.863], [6.146, 7.71, 9.171], [8.499, 9.25, 11.375], [6.953, 9.215, 2.696], [9.319, 4.071, 2.778], [11.756, 9.022, 9.468], [0.249, 9.88, 5.355], [4.143, 7.723, 4.389], [4.667, 5.327, 10.219], [3.177, 7.862, 9.228], [10.367, 3.062, 4.621], [9.653, 11.553, 9.244], [1.979, 1.641, 1.451], [7.844, 2.609, 1.543], [6.141, 5.204, 0.241], [4.209, 0.498, 7.333], [4.922, 11.224, 4.237], [7.047, 7.529, 11.326], [11.687, 5.836, 4.585], [4.062, 9.446, 1.065], [5.259, 9.802, 8.262], [7.839, 6.154, 5.915]]}}, "run_times": ["melt and quenches on learned NEPs in LAMMPS, and an anneal on PET-MAD-S 1.6, 6 runs (97 to 103 atoms): 3,523 to 4,770 s each on 4 vCPUs (AMD EPYC).", "r²SCAN+rVV10 relaxation in VASP, 6 runs (97 to 103 atoms): 489 to 1,540 s each on 16 vCPUs (AMD EPYC, Intel Xeon).", "r²SCAN response to a field in VASP, 4 runs (97 to 103 atoms): 2,541 to 3,018 s each on 16 vCPUs (AMD EPYC, Intel Xeon).", "r²SCAN+rVV10 force constants in VASP, 4 runs (97 to 103 atoms): 708 to 1,443 s each on 16 vCPUs (AMD EPYC, Intel Xeon).", "r²SCAN+rVV10 elastic constants in VASP, 6 runs (97 to 103 atoms): 940 to 1,476 s each on 16 vCPUs (AMD EPYC, Intel Xeon).", "HSE06 levels in VASP, 4 runs (97 to 103 atoms): 118 to 172 s each on 16 vCPUs (AMD EPYC, Intel Xeon).", "r²SCAN optical spectrum in VASP, 4 runs (97 to 103 atoms): 499 to 898 s each on 16 vCPUs (AMD EPYC, Intel Xeon).", "r²SCAN response to a field in VASP (again, by damped steps, as the Born charges had missed their sum rule) (103 atoms): 10,773 s on 16 vCPUs (AMD EPYC)."]}